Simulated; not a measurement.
{"formula": "TaO2", "space_group": "P2_1/c", "property": "band gap under pressure", "method": {"name": "r²SCAN, from cells of slightly less and more volume with the shape and atoms relaxed, at 0 K", "program": "dft", "known_error": "In our tests of r²SCAN on nine mostly stiff crystals without moments, the gap's dE/d ln V was on average 1.0 eV from the measured one and its dE/dP 7 meV per GPa, though a soft crystal's error per GPa can be many times that."}, "notes": ["The slopes leave out spin–orbit coupling, which can change them."], "caution": "The crystal's structure or ground state is in some doubt; see the notes after the results.", "structure": {"cell": {"a": 5.687, "b": 4.851, "c": 5.69, "beta": 116.92}, "sites": [["Ta", "4e", 0.2314, 0.0211, 0.2188], ["O", "4e", 0.126, 0.7295, 0.4047], ["O", "4e", 0.4053, 0.1982, 0.6078]], "relaxed_in": "r²SCAN", "starting_structure": "a calculated one from the Open Quantum Materials Database"}, "values": {"gap_slope_with_pressure_meV_per_GPa": -5.4, "gap_slope_with_log_volume_eV": 1.36, "least_direct_gap_slope_with_log_volume_eV": 2.23, "hydrostatic_bulk_modulus_GPa": 251}, "ground_state": {"method": "r²SCAN", "program": "dft", "energy_above_hull_meV_per_atom": 40, "band_gap_eV": 0.28, "band_gap_with_spin_orbit_eV": 0.26, "magnetic_order": "none"}, "notes_on_the_results": {"notes": ["With 1% less and more volume (steps of 0.01 in ln V), and the shape and atoms relaxed, the pressure changes by +2.55 and −2.47 GPa, which is a bulk modulus of 251 GPa. Each 1% of volume changes a by 0.31%, b by 0.38% and c by 0.39%, and the angles too.", "The r²SCAN gap changes by −14 meV when squeezed and by +13 meV when stretched, so dE/d ln V is 1.36 eV and dE/dP is −5.4 meV per GPa.", "The least direct gap changes by −23 meV when squeezed and by +22 meV when stretched, so its dE/d ln V is 2.23 eV and its dE/dP is −8.9 meV per GPa.", "The remaining notes are on the crystal's structure and ground state.", "In r²SCAN, a gap as narrow as this crystal's is often half the real one, or less."]}, "run_times": {"this_property": ["r²SCAN relaxation in a fixed cell, 7 runs (12 atoms, 256 k-points): from 8 s (3 steps) to 18 s (7 steps) on 16 vCPUs (AMD EPYC), summing to 91 s.", "r²SCAN single point with band energies, 3 runs (12 atoms, 160 k-points): from 6 s (bands at 226 k-points) to 10 s (bands at 266 k-points) on 16 vCPUs (AMD EPYC), summing to 23 s.", "Together these used 30 vCPU-minutes."]}}